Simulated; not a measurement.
{"formula": "ScMgCu10", "space_group": "Pmmm", "property": "plasma frequency and Fermi velocity", "method": {"name": "r²SCAN", "program": "The DFT code and BoltzTraP2 26.3.1", "known_error": "In our tests on 28 metals, its plasma frequencies missed the measured ones by 13% in the median and were mostly too high, most of all in the magnets Fe and FeSn, at 1.7 and 2.6 times the measured."}, "notes": ["BoltzTraP2 interpolated the bands from 11232 irreducible k-points. The sums over the Fermi surface are at 300 K, without spin–orbit coupling. The plasma frequency is Drude's, unscreened. All electrons are taken to have one mean free path λ, which isn't calculated. Correlations that make electrons heavier are left out."], "structure": {"cell": {"a": 4.051, "b": 4.832, "c": 8.35}, "sites": [["Sc", "1a", 0, 0, 0], ["Mg", "1g", 0, 0.5, 0.5], ["Cu", "1d", 0.5, 0, 0.5], ["Cu", "1f", 0.5, 0.5, 0], ["Cu", "2q", 0, 0, 0.3358], ["Cu", "2r", 0, 0.5, 0.1699], ["Cu", "4v", 0.5, 0.2477, 0.2482]], "relaxed_in": "r²SCAN", "starting_structure": "a calculated one from the Alexandria database"}, "values": {"plasma_frequency_eV": 5.72, "rms_fermi_velocity_1e5_m_per_s": 6.47, "resistivity_times_mean_free_path_1e-16_ohm_m2": 10.3, "lowest_plasma_frequency_eV": 4.73, "highest_plasma_frequency_eV": 6.76, "resistivity_times_mean_free_path_along_best_axis_1e-16_ohm_m2": 7.86, "resistivity_times_mean_free_path_along_worst_axis_1e-16_ohm_m2": 13.9}, "ground_state": {"method": "r²SCAN", "program": "dft", "energy_above_hull_meV_per_atom": 47, "magnetic_order": "none"}, "notes_on_the_results": {"notes": ["The plasma frequency is 6.76 eV along a, 5.47 along c and 4.73 along b, with a root mean square of 5.72. On their own k-mesh, these sums have 0.41 states per eV and atom at the Fermi level.", "The resistivity times λ is 7.86 × 10⁻¹⁶ Ω m² along a, 10.9 along c and 13.9 along b, with a harmonic mean of 10.3."]}, "run_times": {"this_property": ["r²SCAN single point with band energies, 33 runs (12 atoms, 280 k-points): from 11 s to 46 s (both of those: bands at 480 k-points) on 16 vCPUs, summing to 12 min.", "BoltzTraP2, band interpolation and Boltzmann transport, 4 runs (12 atoms, 9 bands): from 5 s (92 irreducible k-points) to 17 s (1,440 irreducible k-points) on 4 vCPUs (AMD EPYC), summing to 38 s.", "BoltzTraP2, band interpolation and Boltzmann transport, 2 runs (12 atoms, 9 bands): 55 s (4,046 irreducible k-points) and 7.7 min (11,232 irreducible k-points) on 32 vCPUs (Intel Xeon).", "Together these used 7.9 vCPU-hours."]}}